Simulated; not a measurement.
{"molecule": "WH2F3", "what": "The cross section and rate for the ionisation of trifluorodihydridotungsten by electrons, with its polarisability, in the gas", "formula": "H2F3W", "about": "Each species is calculated as one molecule in vacuum, in its lowest form found. Molecules are chosen to fill series, and some have never been made.", "series": ["The ions of MH2F3, in the gas", "The ions of WHₙF3, in the gas", "The ions of WH₅₋ₙFₙ, in the gas", "The ions of WH2Fₙ, in the gas"], "method": {"structure": "The lowest form found of the neutral, a doublet, from starts that the learned potential OrbMol-v2 proposed. It was relaxed in ωB97X-D3(BJ), in PySCF.", "cross_section": "The binary-encounter-Bethe (BEB) model of Kim and Rudd (Phys. Rev. A 50, 3954), a formula with no fitted constant, on the binding and kinetic energies of Hartree–Fock orbitals from PySCF 2.15.1. Those are in def2-TZVP. The level with the largest share (100%) of the orbital that ωB97X-D3(BJ)'s ion lacks is moved to ωB97M-V's vertical ionisation energy, as is any that lies above that, and the others keep Hartree–Fock's energies, which are often too deep. The rates depend strongly on those levels, so they're rougher than the peak. It's the total over all the ions that a collision gives, but leaves out excitation followed by autoionisation. Orbitals of like energies are listed together. Atoms beyond Ne have that basis uncontracted, and SBKJC core potentials, after Huo and Kim (Chem. Phys. Lett. 319, 576). Ionisation from those cores is left out.", "on_G₀W₀'s_levels": "The same sum, on ωB97X-D3(BJ)'s orbitals in that basis, with their binding energies from PySCF's G₀W₀ (density-fitted, by analytic continuation), and with no level moved. Each estimates a band of the photoelectron spectrum, without spin–orbit coupling, though beyond about 20 eV a real band often breaks up into satellites. Levels that DFT puts deeper than 40 eV only keep DFT's energies, and are marked so. A level's make-up is Löwdin's, in the free atoms' orbitals. Each spin has levels of its own, which only roughly stand for the ion's multiplets.", "dipole_and_polarisability": "ωB97M-V without its VV10 term, in PySCF, with all electrons in x2c-TZVPPall and diffuse functions. The polarisability is the electronic part alone, from the dipole in small static fields."}, "checks_against_measurements": ["On 1 measured peak cross section of a transition metal's compound, BEB on Hartree–Fock's levels is off by 0.30 Å² (2.0%), but that is too few to judge. BEB on G₀W₀'s levels is off by 9.7%.", "The rates, and the cross sections away from the peak, aren't checked.", "On 23 measured first photoelectron bands of transition metals' compounds (mostly closed shells), G₀W₀ is off by a mean of 0.25 eV (2.6%) and at most 0.7 eV, which passes the limit of 5% that was set beforehand. Their deeper levels aren't checked.", "On 16 measured polarisabilities (of hydrides, halides, three metallocenes and OsO4), ωB97M-V is off by a mean of 0.31 Å³ (3.6%), which passes the limit of 6% that was set beforehand, as do its trends. It had no case like this one, so this counts as unchecked."], "vertical_ionisation_energy_eV": {"ωB97M-V": 9.05, "PBE0-D3(BJ)": 8.97, "r²SCAN-D4": 8.73, "B2GP-PLYP-D3(BJ)": 8.89, "CCSD(T)": 8.9}, "Hartree–Fock_orbitals_[binding_eV,kinetic_eV,electrons]": [[11.5, 66.1, 1, "moved to the ionisation energy"], [13.4, 37.6, 2], [14.8, 26.0, 2], [17.3, 81.4, 4], [17.5, 75.9, 2], [17.7, 82.4, 2], [18.3, 80.1, 1], [19.0, 73.7, 1], [19.6, 77.7, 5], [19.8, 77.8, 1], [20.5, 81.9, 2], [41.7, 107.8, 2], [42.5, 104.5, 2], [44.0, 106.5, 2], [56.0, 50.5, 2], [58.1, 50.2, 3], [58.8, 50.0, 1], [97.7, 36.8, 2], [715.8, 1013.4, 6]], "BEB_cross_section_Å²": {"10 eV": 0.0479, "12 eV": 0.153, "15 eV": 0.4, "20 eV": 1.38, "30 eV": 3.8, "50 eV": 6.18, "70 eV": 7.12, "100 eV": 7.51, "200 eV": 6.74, "500 eV": 4.39, "1000 eV": 2.78}, "its_peak": {"eV": 105, "Å²": 7.52}, "BEB_rate_coefficient_for_Maxwellian_electrons_m³_per_s": {"kT = 2 eV": {"value": 8.8e-17, "with_the_methods'_highest_and_lowest_ionisation_energies": [8.8e-17, 1e-16]}, "kT = 3 eV": {"value": 7.4e-16, "with_the_methods'_highest_and_lowest_ionisation_energies": [7.4e-16, 8e-16]}, "kT = 5 eV": {"value": 5.6e-15, "with_the_methods'_highest_and_lowest_ionisation_energies": [5.6e-15, 5.9e-15]}, "kT = 10 eV": {"value": 3.7e-14, "with_the_methods'_highest_and_lowest_ionisation_energies": [3.7e-14, 3.7e-14]}}, "on_G₀W₀'s_levels": {"G₀W₀_levels_[binding_eV,kinetic_eV,electrons,make-up]": [[8.8, 66.4, 1, "74% W 5d, 23% F 2p"], [12.2, 45.9, 2, "44% H 1s, 26% W 5d"], [13.7, 32.0, 2, "42% H 1s, 28% W 5d"], [15.1, 87.0, 2, "98% F 2p"], [15.2, 73.3, 4, "84% F 2p"], [15.6, 75.7, 1, "87% F 2p"], [15.6, 85.3, 2, "94% F 2p"], [16.1, 72.7, 1, "77% F 2p, 23% W 5d"], [17.2, 77.0, 6, "83% F 2p"], [18.0, 82.4, 2, "82% F 2p"], [36.0, 108.2, 3, "93% F 2s"], [36.6, 105.7, 1, "87% F 2s"], [37.6, 108.1, 2, "89% F 2s"], [50.8, 50.1, 2, "97% W 5p", "DFT's"], [52.0, 50.0, 4, "96% W 5p", "DFT's"], [87.2, 37.3, 2, "97% W 5s", "DFT's"], [674.3, 1012.9, 6, "100% F 1s", "DFT's"]], "BEB_cross_section_Å²": {"10 eV": 0.0648, "12 eV": 0.176, "15 eV": 0.591, "20 eV": 2.22, "30 eV": 5.01, "50 eV": 7.64, "70 eV": 8.66, "100 eV": 9.0, "200 eV": 7.94, "500 eV": 5.1, "1000 eV": 3.21}, "its_peak": {"eV": 100, "Å²": 9.0}, "BEB_rate_coefficient_for_Maxwellian_electrons_m³_per_s": {"kT = 2 eV": 1.3e-16, "kT = 3 eV": 1.1e-15, "kT = 5 eV": 8.1e-15, "kT = 10 eV": 4.9e-14}, "agreement": "Its first level, at 8.80 eV, is 3% below ωB97M-V's vertical ionisation energy without its spin–orbit shift. Its peak is 20% above that on Hartree–Fock's levels, and its rate at kT = 3 eV is 47% above theirs."}, "in_ωB97M-V": {"dipole_moment_D": 0.66, "mean_polarisability_Å³": 6.43}, "atoms_in_ωB97X-D3(BJ)_Å": "W 0.000 0.000 0.000; H -0.016 -0.869 -1.437; H -1.392 0.680 0.647; F 1.576 0.210 0.883; F -0.747 -1.587 0.688; F -0.117 1.473 -1.169", "run_times": ["ωB97X-D3(BJ) relaxations of a neutral species, with its vibrations, and its single points in four functionals and with spin–orbit coupling, and its ions at that structure, its Hartree–Fock orbitals and its dipole in small fields, in PySCF (6 atoms): 1,189 s on 4 vCPUs (AMD EPYC).", "ωB97X-D3(BJ) single points of a neutral and its cation, with the neutral's Hartree–Fock orbitals and G0W0 levels, in PySCF (6 atoms): 38 s on 4 vCPUs (Intel Xeon)."]}